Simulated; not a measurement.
{"material": "amorphous Ta₆₇N₃₃", "nominal_atomic_percent": {"N": 33.0, "Ta": 67.0}, "how_its_cells_were_made": "The learned potential PET-MAD-S 1.6 cooled 6 melts of about 100 atoms (starting temperature 4400 to 4500 K) at 98 to 300 K/ps, with its pressure corrected to DFT's, to 45% of their starting temperature, and then to 300 K in a few ps. VASP, in r²SCAN at one k-point, without spin, then relaxed each glass's atoms and volume at 0 K. Springs keep nitrogen atoms from pairing while a cell is hot, so a real melt might lose that nitrogen as gas. So fast a quench leaves more disorder than a real glass has, and the composition may really crystallise or unmix.", "cells": 6, "density": {"method": "The volume that VASP's r²SCAN gave after the learned potential's quench.", "known_error": "Against 31 measured amorphous metals it was 3% high on average, and its root-mean-square error in a change was 9%.", "g_per_cm3": 14.6}, "resistivity": {"method": "Calculated by the Kubo–Greenwood formula, in r²SCAN without spin, by our plane-wave PAW DFT code, at 500 eV on a shifted 3×3×3 mesh. The formula's delta function is broadened to a half-width of 0.1 eV at 1/e of its height. The cells' conductivities are averaged over the axes and then over the cells. The structure is VASP's relaxed one, with no thermal motion, so the temperature enters only by the Fermi function. Spin–orbit coupling, localisation beyond the cell, and a real sample's impurities, voids and surfaces are left out.", "known_error": "It narrowly missed our bar on 93 measured amorphous metals with under 40% of Mn, Fe and Co. It was about 10% low on average, and the root-mean-square error of the logarithm was 26% (32% among films), against 53% for one constant. By a split made afterwards, the 71 that are based on transition metals give 21% against 28%, with 83% of clearly different pairs in the right order, where our bar is 85%. All ten that measure over 300 µΩ cm came out at 0.4 to 0.7 of that. Only one of the 93 held nitrogen, and none was a boride or phosphide of an early transition metal.", "numerical_tests": "In tests on other cells, a 4×4×4 mesh moved seven resistivities by −2 to +7%. In PBEsol, 200 atoms moved three glasses' by about 1%, and raised a better conductor's by 19%. Our own sum on VASP's matrix elements agreed within 3% in three cells, in r²SCAN and PBEsol.", "cautions": ["Some of these results are doubtful; see the notes after them."], "at_300_k_microohm_cm": 222.0, "its_standard_error_over_the_cells": 8.0, "by_cell_microohm_cm": {"1": 219.0, "2": 245.0, "3": 244.0, "4": 208.0, "5": 229.0, "6": 198.0}, "at_other_broadenings_microohm_cm": {"0.05 eV": 257.0, "0.2 eV": 217.0, "0.4 eV": 208.0}, "notes_on_the_results": {"cautions": ["In cells 2 and 3, Bragg reflections are stronger than in most of our glasses, and such partial order can lower the resistivity.", "In cells 1, 2 and 5, the program found no broadening at which the conductivity is level at 300 K.", "The ten checked alloys that were calculated at over 200 µΩ cm came out at 0.5 to 1.4 of their measured values, and mostly too low."]}}, "thermal_conductivity": {"method": "The electrons' part is from the same Kubo–Greenwood sums, in r²SCAN without spin, by our plane-wave PAW DFT code. The vibrations' part is by the harmonic theory of Allen and Feldman, in r²SCAN without spin, by our plane-wave PAW DFT code. That relaxed the atoms of cells 1 and 2 again, and found the force constants by perturbation theory, at 500 eV and Γ with the levels smeared by 0.2 eV. They were interpolated to 4×4×4 wavevectors, and the theory's delta function was given a standard deviation of 0.56 meV. The structure is frozen at every temperature. Anharmonicity and the long free paths of sound waves are left out.", "known_error": "It failed our check on 17 totals from laboratories, with a root-mean-square error of the logarithm of 44%, against 42% for a guess from one resistivity for all. Without one paper's three Fe–Sn films, whose values are indirect, those are 27 and 39%. By a split made afterwards, the seven non-magnetic ones, all bulk glasses of Zr or Pd, give 9 and 15%, but are too few to judge by. The electrons' part has the resistivity's error. In five non-magnetic glasses the vibrations' part was 0.4 to 0.8 of what the measured total leaves after the Wiedemann–Franz law. Only room temperature was compared.", "total_at_300_k_w_per_m_k": 3.8, "electrons_part_at_300_k_w_per_m_k": 3.3, "their_lorenz_number_v2_per_k2": 2.45e-08, "vibrations_part_at_300_k_w_per_m_k": 0.5, "total_by_temperature_w_per_m_k": {"100 K": 1.5, "150 K": 2.09, "200 K": 2.66, "250 K": 3.23, "300 K": 3.8, "400 K": 4.96, "500 K": 6.14, "600 K": 7.32}}, "thermopower": {"method": "The same Kubo–Greenwood sums, in r²SCAN without spin, by our plane-wave PAW DFT code.", "known_error": "It isn't converged in the mesh or the broadening, and halving or doubling that flipped its sign in about a third of 270 alloys. In three papers' nine glasses, eight of them based on Ca or Ga, its sign was right, and its root-mean-square error was 4 µV/K, against 6 for guessing zero. It didn't follow their changes with composition.", "at_300_k_microvolt_per_k": -2.9, "its_standard_error_over_the_cells": 1.0, "at_other_broadenings_microvolt_per_k": {"0.05 eV": -4.3, "0.2 eV": -2.0}}, "density_of_states": {"method": "Our sums over the same levels, in r²SCAN without spin, by our plane-wave PAW DFT code, each broadened by exp(−x²/s²) with s = 0.15 eV, and counting both spins.", "known_error": "It wasn't checked against measurements. A measured Sommerfeld coefficient is larger than the bare one, by the electrons' coupling to vibrations and spins.", "at_the_fermi_level_per_ev_and_atom": 0.43, "bare_sommerfeld_coefficient_mj_per_k2_and_mole_of_atoms": 1.0, "by_depth_below_the_fermi_level_per_ev_and_atom": {"0.5 eV": 0.52, "1 eV": 0.59, "1.5 eV": 0.69, "2 eV": 0.72, "2.5 eV": 0.69, "3 eV": 0.58, "3.5 eV": 0.39, "4 eV": 0.27, "4.5 eV": 0.28, "5 eV": 0.4, "5.5 eV": 0.59, "6 eV": 0.68, "6.5 eV": 0.64, "7 eV": 0.55, "7.5 eV": 0.5, "8 eV": 0.36}}, "thermodynamics": {"method": "Our harmonic sums over the modes of cells 1 and 2, in r²SCAN without spin, by our plane-wave PAW DFT code, at constant volume and with no part for electrons or spins.", "known_error": "They weren't checked against measurements. They leave out anharmonicity, expansion, the glass transition and the configurational entropy.", "heat_capacity_j_per_g_k": {"100 K": 0.1, "150 K": 0.127, "200 K": 0.145, "250 K": 0.158, "300 K": 0.167, "400 K": 0.178, "500 K": 0.185, "600 K": 0.189}, "vibrational_entropy_at_300_k_j_per_k_and_mole_of_atoms": 28.3, "zero_point_energy_mev_per_atom": 49.3}, "notes_on_the_results": {"remarks": ["4 of the 6 melts showed Bragg peaks at first, and ended amorphous only when cooled again, faster."]}, "run_times": ["r²SCAN ground state and Kubo–Greenwood sums in our DFT code, 6 runs (100 atoms): 192 to 257 s each on 16 vCPUs (AMD EPYC).", "r²SCAN relaxation, perturbation theory and Allen–Feldman sums in our DFT code, 2 runs (100 atoms): 537 to 549 s each on 16 vCPUs (AMD EPYC)."]}